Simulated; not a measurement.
{"formula": "BeTe", "space_group": "F-43m", "property": "relaxed structure and ground state", "method": {"name": "optB88-vdW", "program": "VASP 6.6.1", "in_general": "The crystal is relaxed with density functional theory in VASP, a plane-wave PAW code, using optB88-vdW, a nonlocal van der Waals functional, with spin. DFT starts from a learned potential's guess (PET-MAD or PET-OMat) where that lies near the starting structure, and from the starting structure too where the guess goes far. A few collinear magnetic orders are tried wherever a moment survives, and the relaxation keeps the starting symmetry unless such an order lowers it. All this is at 0 K, for perfectly ordered crystals, without zero-point energy, spin–orbit coupling or a Hubbard U. VASP gives the energies, forces and stresses, and our own optimiser moves the atoms and the cell, with the stress corrected for the finite cutoff.", "caveats": ["Spin–orbit coupling, which is left out, may narrow this gap. In our tests on 257 tellurides, pooled over methods from PBE and r²SCAN to hybrids and G₀W₀, it took 0.2 eV off the gap in the median, and up to 0.6."]}, "values": {"volume_Å3_per_atom": 22.77, "density_g_per_cm3": 4.98, "formation_energy_eV_per_atom": -0.42, "band_gap_eV": 2.11, "least_direct_gap_eV": 3.7, "magnetic_order": "none"}, "structure": {"cell": {"a": 5.668}, "sites": [["Be", "4a", 0, 0, 0], ["Te", "4c", 0.25, 0.25, 0.25]], "relaxed_in": "optB88-vdW", "starting_structure": "a calculated one from the Materials Project", "before_relaxation": {"space_group": "F-43m", "cell": {"a": 5.663}, "sites": [["Be", "4a", 0, 0, 0], ["Te", "4c", 0.25, 0.25, 0.25]]}}, "notes_on_the_results": {"notes": ["Relaxed BeTe: space group F-43m, 2 atoms in the primitive cell, 22.77 Å³ per atom, 4.98 g/cm³", "Neighbours: Be has 4 Te at 2.45 Å [BeTe₄ tetrahedron]. Te has 4 Be at 2.45 Å.", "Formation energy: −0.420 eV per atom, from hcp Be (space group P6_3/mmc) and trigonal Te (space group P3_121).", "Magnetism: no moments survive from a start with parallel spins.", "Band gap (optB88-vdW): 2.11 eV, indirect, from Γ to X. The least direct gap is 3.70 eV, at Γ. Spin–orbit coupling, which is left out, may narrow this gap. In our tests on 257 tellurides, pooled over methods from PBE and r²SCAN to hybrids and G₀W₀, it took 0.2 eV off the gap in the median, and up to 0.6."]}, "run_times": {"this_calculation": ["VASP, optB88-vdW single point, 2 runs (2 atoms): 7 s (432 k-points) and 9 s (5×5×5 k-mesh, spin-polarised, light settings) on 16 vCPUs.", "The learned potential PET-OMat, finite-difference Hessian to precondition DFT's relaxation (2 atoms): 6 s on 4 vCPUs (AMD EPYC).", "VASP, optB88-vdW relaxation (2 atoms, 5×5×5 k-mesh, 3 steps): 12 s on 16 vCPUs (AMD EPYC).", "VASP, optB88-vdW single point with band energies (2 atoms, 6×6×6 k-mesh, bands at 56 k-points): 16 s on 16 vCPUs (Intel Xeon).", "Together these used 12 vCPU-minutes."]}}